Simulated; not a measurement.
{"subject": "Diffusion of one Cu adatom on Ru(0001) with Ta in a quarter of its top layer", "series": ["Adatoms on Ru(0001) with Ta in a quarter of its top layer, in which the adatom changes", "Cu adatoms on Ru(0001), with a solute in a quarter of its top layer, in which the solute changes"], "substrate": "The cell has Ru₆₀Ta₄ and one adatom, in 10.79 × 10.79 Å at 60°, and is 21.9 Å high. It was cut from the hcp crystal (a = 2.697 Å in r²SCAN+rVV10, and r²SCAN+rVV10's c/a of 1.577), with close-packed rows along x, and its lowest 32 atoms are held. The added element's arrangement is a chosen model, p(2×2), and wasn't compared with others, such as mixed, clustered or misfitted ones. The clean slab was relaxed in each semilocal method, also from one random shake, which found nothing lower by over 0.02 eV. No other reconstruction was tried, whatever the real face does.", "method": {"r²SCAN+rVV10": "Plane-wave PAW in the DFT code, with a cutoff of 450 eV (the middle of a smooth one), 3 × 3 k-points centred on Γ, Gaussian smearing of 0.15 eV extrapolated to zero, and a dipole correction. Sites and saddles were run without spin, unless a test of each found a lower magnetic state. Each site and saddle is converged to 0.03 eV/Å on DFT's own forces, and each saddle's DFT curvature along its path is negative or nearly zero, unless a doubt says otherwise. Forces had an SCF tolerance of 1e-6 eV an atom, which is looser than the default. Each energy had the default, and the program's search for lower electronic states.", "PBEsol": "Converged in the same way at its own lattice constant (-0.2%), with a cutoff of 420 eV. Its points began at r²SCAN+rVV10's, and it had no search of its own for other sites or paths.", "RPBE": "Converged in the same way at its own lattice constant (+1.4%), with a cutoff of 420 eV. Its points began at r²SCAN+rVV10's, and it had no search of its own for other sites or paths.", "search": "The learned potential PET-MAD-S v1.6.0, corrected to this case's 13 r²SCAN+rVV10 points, proposed the structures. From 9 unlike places it found 2 sites and traced 1 path between sites, and 5 exchanges with one surface atom, of which DFT followed the lowest if it came within about 0.6 eV of the hops. Every energy here is DFT's, but which sites a saddle joins, and the stability of each point in other directions, rest on that corrected potential. An exchange that DFT didn't follow can still end far below the adatom's lowest site.", "left_out": "The energies have no zero-point or thermal part, and no spin–orbit coupling. The cell is neutral, and the surface has no defects but those named."}, "known_errors": ["No measurement on a strained, capped, alloyed or partly covered metal was compared. Against 87 measured barriers on flat faces, mostly of metals, r²SCAN+rVV10's median error is 26% (0.08 eV), more often too high than too low, which misses our mark of 20%. Between cases that share an adatom or a substrate and differ by over 0.1 eV, it has the right order in 169 of 186 pairs, with a mean error of 47% of the mean difference. The measurements have errors too, and those of different laboratories sometimes differ severalfold. On the 67 that all three have, the median errors are 25% in r²SCAN+rVV10, 26% in PBEsol and 19% in RPBE.", "Against 26 measured adsorption energies of metal atoms, nearly all on metals, r²SCAN+rVV10's median error is 26% (0.53 eV; always guessing the measured median gives 15%), and it binds too strongly in 21. That misses our mark of 10%.", "A harder search from other starts, begun on another potential, was made for 24 random cases of this sort. It changed none of 31 barriers by over 0.03 eV, and 2 more had a value in only one of the searches. Rearranged structures are only met by chance, and it met one over 0.1 eV below the usual search's lowest in 1 of those cases. In one its lowest site was 1.6 eV (20%) higher.", "In 15 random cases on flat metals, two more layers with a finer k-mesh and more vacuum changed barriers by a mean of 0.01 eV (2% of their mean size) and at most 0.03 eV, and adsorption energies by a mean of 0.04 eV (1% or less of their mean size) and at most 0.14 eV. In 1 case the larger cell gave no barrier. In one more the two cells' lowest sites were unlike structures, 2.8 eV apart.", "In 11 random cases on flat metals, a wider cell changed barriers by a mean of 0.01 eV (3% of their mean size) and at most 0.07 eV, and adsorption energies by a mean of 0.04 eV (1% of their mean size) and at most 0.11 eV. In one more the two cells' lowest sites were unlike structures, 1.1 eV apart."], "meanings": "An adsorption energy is from the clean slab and the free atom, and is negative where the atom binds. A barrier for hopping is the highest saddle on the lowest route that was found from the adatom's lowest site to a copy of it, less that site's energy. A structure counts as rearranged, and not as a site, if an atom of the slab has left its place, or if the adatom lies over 2 Å below where it would touch the slab from above (by covalent radii).", "energies_eV": {"barrier for hopping, in the easiest direction": {"r²SCAN+rVV10": 0.344, "PBEsol": 0.358, "RPBE": 0.272}, "adsorption energy": {"r²SCAN+rVV10": -3.897, "PBEsol": -3.862, "RPBE": -3.018}}, "agreement_between_methods": ["The barrier for hopping spans 0.086 eV among these 3 methods, or 26% of their mean size.", "The adsorption energy spans 0.879 eV among these 3 methods, or 24% of their mean size.", "They agree on the sign of each energy that more than one of them gives."], "rates_per_second": {"about": "At 25, 100, 250 and 400 °C, for crossing one copy of that saddle from the site that its barrier counts from, by transition-state theory with no tunnelling or recrossing. Every method takes r²SCAN+rVV10's prefactors, which treat the adatom alone, on a held slab, as a quantum harmonic oscillator. The prefactors haven't been checked against measurements, and an error of 0.1 eV in a barrier changes a rate 49-fold at 25 °C and 5.6-fold at 400 °C.", "hopping, in the easiest direction": {"prefactor": "1.9e12, 1.9e12, 1.9e12, 1.9e12 (from vibrations of 2.4, 2.4 and 5.8 THz at the site, and 3.0 and 5.9 THz across the saddle)", "r²SCAN+rVV10": "3.0e6, 4.4e7, 9.4e8, 5.1e9", "PBEsol": "1.7e6, 2.8e7, 6.9e8, 4.0e9", "RPBE": "4.9e7, 4.1e8, 4.6e9, 1.8e10", "fastest_over_slowest": "28, 15, 6.7, 4.4"}}, "routes_in_r²SCAN+rVV10": {"barrier for hopping, in the easiest direction": "Routes of this height span the whole plane. On the corrected potential one of them has 2 moves, of 3.1 and 3.1 Å, and advances by (2.7, -4.7) Å."}, "sites_and_saddles_in_r²SCAN+rVV10": {"lowest site": {"place": "an hcp hollow (above an atom of the second layer)", "nearest_neighbours_A": "3 Ru at 2.50", "height_over_the_clean_slab's_outermost_atom_A": 1.85, "most_displaced_atom_of_the_slab": "Ru, by 0.03 Å", "adatom's_Bader_charge_e": 0.04, "adatom's_Hirshfeld_moment_muB": 0.0, "change_in_the_work_function_eV": -0.32, "atoms_around_the_adatom_A": "Cu 0.00 0.00 0.00; Ru 1.36 -0.79 -1.94; Ru 0.00 1.57 -1.94; Ru -1.36 -0.79 -1.94; Ta 2.68 1.55 -1.83; Ta 0.00 -3.10 -1.83; Ta -2.69 1.55 -1.83; Ru 0.00 0.00 -4.00"}, "saddle of the hop": {"energy_over_the_lowest_site_eV": 0.344, "place": "0.3 Å from a bridge", "nearest_neighbours_A": "1 Ru at 2.38, 1 Ta at 2.58", "height_over_the_clean_slab's_outermost_atom_A": 1.96, "most_displaced_atom_of_the_slab": "Ru, by 0.06 Å", "adatom's_Bader_charge_e": -0.06, "adatom's_Hirshfeld_moment_muB": 0.0, "change_in_the_work_function_eV": -0.37, "adatom's_rough_share_of_the_motion_along_the_path": 0.99, "atoms_around_the_adatom_A": "Cu 0.00 0.00 0.00; Ru 0.58 0.94 -2.11; Ta -0.82 -1.47 -1.96; Ru -2.11 0.90 -2.03; Ru 1.88 -1.43 -2.04; Ru -0.79 3.23 -2.07; Ru 3.28 0.91 -2.07"}, "other site 1": {"energy_over_the_lowest_site_eV": 0.022, "place": "an fcc hollow (above no atom of the second layer)", "nearest_neighbours_A": "3 Ru at 2.51", "height_over_the_clean_slab's_outermost_atom_A": 1.85, "most_displaced_atom_of_the_slab": "Ru, by 0.03 Å", "adatom's_Bader_charge_e": 0.03, "adatom's_Hirshfeld_moment_muB": 0.0, "change_in_the_work_function_eV": -0.31, "atoms_around_the_adatom_A": "Cu 0.00 0.00 0.00; Ru 1.38 0.80 -1.95; Ru 0.00 -1.59 -1.95; Ru -1.38 0.80 -1.95; Ta 2.68 -1.55 -1.83; Ta 0.00 3.09 -1.83; Ta -2.68 -1.55 -1.83"}}, "clean_surface": {"work_function_eV": {"r²SCAN+rVV10": 5.1, "PBEsol": 5.06, "RPBE": 4.75}, "top_layer's_d_band_centre_from_the_Fermi_level_eV": {"r²SCAN+rVV10": {"Ru": -1.41, "Ta": 0.66}}}, "free_atom": {"moment_muB": {"r²SCAN+rVV10": 1.0, "PBEsol": 1.0, "RPBE": 1.0}}, "run_times": ["r²SCAN+rVV10 relaxation of a bulk metal in the DFT code (2 atoms): 12 s on 8 vCPUs (AMD EPYC).", "r²SCAN+rVV10 relaxation of a clean slab (64 atoms): 1,014 s on 16 vCPUs (AMD EPYC).", "search for sites and paths on the learned potential PET-MAD-S v1.6.0 (65 atoms): 205 s on 8 vCPUs (Intel Xeon).", "r²SCAN+rVV10 single points that steer the search in the DFT code, 3 runs (65 atoms): 98 to 169 s each on 16 vCPUs (AMD EPYC, Intel Xeon).", "search for sites and paths on the learned potential PET-MAD-S v1.6.0, corrected to the DFT points so far, 3 runs (65 atoms): 81 to 567 s each on 8 vCPUs (AMD EPYC, Intel Xeon).", "r²SCAN+rVV10 points that settle a minimum, and its search for lower states, in the DFT code, 2 runs (65 atoms): 1,119 to 1,230 s each on 16 vCPUs (AMD EPYC).", "r²SCAN+rVV10 points that settle a saddle, and its search for lower states, in the DFT code (65 atoms): 1,695 s on 16 vCPUs (Intel Xeon).", "r²SCAN+rVV10 single point of a clean slab, with the search for lower states, in the DFT code (64 atoms): 1,600 s on 16 vCPUs (AMD EPYC).", "r²SCAN+rVV10 states of a free atom in the DFT code (1 atoms): 31 s on 8 vCPUs (AMD EPYC).", "r²SCAN+rVV10 single points for the adatom's vibrations in the DFT code, 2 runs (65 atoms): 176 to 454 s each on 16 vCPUs (AMD EPYC, Intel Xeon).", "PBEsol relaxation of a bulk metal in the DFT code (2 atoms): 8 s on 8 vCPUs (AMD EPYC).", "PBEsol relaxation of a clean slab, 2 runs (64 atoms): 28 to 342 s each on 16 vCPUs (AMD EPYC, Intel Xeon).", "PBEsol single point of a clean slab, with the search for lower states, in the DFT code (64 atoms): 328 s on 16 vCPUs (AMD EPYC).", "PBEsol states of a free atom in the DFT code (1 atoms): 11 s on 8 vCPUs (AMD EPYC).", "PBEsol points that settle a minimum, and its search for lower states, in the DFT code, 2 runs (65 atoms): 273 to 726 s each on 16 vCPUs (AMD EPYC, Intel Xeon).", "PBEsol points that settle a saddle, and its search for lower states, in the DFT code (65 atoms): 295 s on 16 vCPUs (AMD EPYC).", "RPBE relaxation of a bulk metal in the DFT code (2 atoms): 8 s on 8 vCPUs (AMD EPYC).", "RPBE relaxation of a clean slab, 2 runs (64 atoms): 29 to 352 s each on 16 vCPUs (AMD EPYC).", "RPBE single point of a clean slab, with the search for lower states, in the DFT code (64 atoms): 360 s on 16 vCPUs (AMD EPYC).", "RPBE states of a free atom in the DFT code (1 atoms): 11 s on 8 vCPUs (AMD EPYC).", "RPBE points that settle a minimum, and its search for lower states, in the DFT code, 2 runs (65 atoms): 300 to 443 s each on 16 vCPUs (AMD EPYC, Intel Xeon).", "RPBE points that settle a saddle, and its search for lower states, in the DFT code (65 atoms): 327 s on 16 vCPUs (AMD EPYC)."]}